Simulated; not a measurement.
{"formula": "K2UO4", "space_group": "I4/mmm", "property": "point defect", "of": {"defect": "K vacancy"}, "method": {"name": "HSE06 supercell at one k-point, with the atoms held where r²SCAN left them after a search in PBEsol, and corrected for its size", "program": "VASP 6.6.1, with our DFT code for the band gap and the permittivities, and pydefect 0.10.1 for the correction", "known_error": "This sort of defect wasn't checked systematically, but donors' levels deeper than 0.1 eV were 0.3 eV from measured ones on average, and anion vacancies' 0.5 eV; it binds localised holes less deeply than our study in r²SCAN, by up to 2 eV in the widest gaps."}, "notes": ["Charges from +1 to −1 were calculated, in a supercell of 49 atoms whose images lie 9.5 Å apart. There, at one mean-value k-point, away from Γ, VASP relaxed eight defect structures with PBEsol, and then, with r²SCAN, the best at each charge that the defect held. A relaxation stops, often at its first step in the second functional, once it is predicted to gain under 4 meV more in the first or 8 meV in the second, and that gain is counted. One that runs out of steps may have up to 50 meV left. The size correction (after Kumagai and Oba) uses a static permittivity of 6.1 to 14.8 by axis.", "Only the nearest neighbours are listed, so longer bonds may be left out.", "The remaining notes are on the crystal's structure and ground state.", "Where empty 5f levels set the gap, that in r²SCAN can be far narrower than a hybrid functional's, and we haven't tested it against measurement.", "With spin–orbit coupling a gap in r²SCAN is usually too narrow, so it needn't be nearer the real one than the gap without."], "caution": "Some of these results are doubtful; see the notes after them.", "structure": {"cell": {"a": 4.34, "c": 13.2}, "sites": [["K", "4e", 0, 0, 0.3491], ["U", "2a", 0, 0, 0], ["O", "4c", 0, 0.5, 0], ["O", "4e", 0, 0, 0.146]], "relaxed_in": "r²SCAN", "starting_structure": "a measured one from the Crystallography Open Database"}, "values": {"host_band_gap_eV": 3.92, "stable_charges": [1, -1], "transition_levels": [{"charges": "+1/-1", "above_valence_band_eV": 0.67, "below_conduction_band_eV": 3.24}]}, "ground_state": {"method": "r²SCAN", "program": "our DFT code", "energy_above_hull_meV_per_atom": 0, "magnetic_order": "none"}, "notes_on_the_results": {"notes": ["VASP then ran HSE06 on three of the defect's structures and on the perfect cell, with the atoms held. Those are the states that were stable in r²SCAN or might become so, and the hybrid hasn't tested any other charge. The valence-band top is the perfect cell's highest level, moved by r²SCAN's step from its k-point to the true top, and the gap of 3.9 eV is HSE06's by our DFT code. These values leave out spin–orbit coupling, which narrows the ground state's gap by 0.57 eV.", "As the Fermi level rises through the gap, the defect's charge goes from +1 to −1. (+1/−1) lies 0.67 eV above the valence-band top and 3.24 eV below the conduction-band bottom. It takes more than one electron at once (negative U), and there the charge 0 lies 0.22 eV higher.", "Counting from the valence-band top, the study from r²SCAN's energies, in the same gap, has (+1/0) unsettled at 0.34 eV; (0/−1) at 0.70 eV. That study's energy at a charge of 0 isn't plain r²SCAN's, whose self-interaction tends to spread a carrier. The trapped hole's energy is taken from its orbital, as calculated in the same structure without that carrier.", "At a charge of −1, its 9 nearest O (at first 2.68 to 3.07 Å away) move about 0.1 Å outwards. At a charge of +1, one O atom nearby moves 1.2 Å towards the site, and then has 1 O at 1.47 Å.", "At a charge of +1, HSE06 leaves a force of 0.8 eV/Å, net of any in the perfect cell, on an atom, so that state might gain up to some tenths of an eV by relaxing. With self-interaction taken out, the study in r²SCAN traps a hole 0.70 eV from the valence-band top, at a charge of 0. Methods can differ by half an eV or more on such a carrier, even on one structure.", "Much of the conduction-band bottom lies on U, whose 5f levels r²SCAN misplaces, so the defect's levels are less sure than usual.", "HSE06 often makes so wide a gap too narrow, by a few tenths of an eV or, in the widest, by over 2 eV, so levels may lie further from one edge or both than is given, and one just inside the true gap may be missed."]}, "run_times": {"this_property": ["Our DFT code, r²SCAN single point (7 atoms, 72 k-points): 5 s on 4 vCPUs (AMD EPYC).", "Our DFT code, HSE06 single point (7 atoms, 72 k-points): 16 s on 16 vCPUs (AMD EPYC).", "Our DFT code, r²SCAN single point with band energies (7 atoms, 147 k-points, bands at 4 k-points): 8 s on 4 vCPUs (AMD EPYC).", "Our DFT code, r²SCAN DFPT Γ-point phonons, permittivity and Born charges with their ground state (7 atoms, 147 k-points, 256-point k-mesh for the field's response in a reduced basis, 576-point k-mesh for the sum of the electric susceptibility): 1.9 min on 16 vCPUs (AMD EPYC).", "pydefect, finite-size charge corrections, 20 runs: 2 to 5 s each on 4 vCPUs, summing to 72 s.", "Its runs, timed or not, include those on the perfect crystal, and the semilocal search for the defect's structures."]}}